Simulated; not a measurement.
{"formula": "SrGdAgS3", "space_group": "C2/m", "property": "altermagnetism and spin splitting", "method": {"name": "r²SCAN", "program": "dft", "known_error": "Its classing of a given order agreed with a second analysis for all 137 antiferromagnets in our tests, so it is as sure as the calculated order and structure."}, "notes": ["These values belong to the calculated collinear order, which may well not be the real one, and another order would have others.", "The remaining notes are on the crystal's structure and ground state.", "The gap in r²SCAN is typically 20 to 30% too narrow, by our tests.", "r²SCAN can choose the wrong magnetic order, or give one to a crystal that really has none."], "values": {"is_altermagnet": false, "largest_spin_moment_within_a_sphere_μB": 6.96}, "structure": {"cell": {"a": 17.426, "b": 3.998, "c": 8.376, "beta": 103.72}, "sites": [["Ag", "4i", 0.021, 0, 0.7112], ["Sr", "4i", 0.3673, 0, 0.9294], ["Gd", "4i", 0.3356, 0, 0.4124], ["S", "2a", 0, 0, 0], ["S", "2d", 0, 0.5, 0.5], ["S", "4i", 0.172, 0, 0.3599], ["S", "4i", 0.1797, 0, 0.8221]], "relaxed_in": "r²SCAN", "starting_structure": "a calculated one from the Open Quantum Materials Database"}, "ground_state": {"method": "r²SCAN", "program": "dft", "energy_above_hull_meV_per_atom": 0, "magnetic_order": "antiferromagnetic"}, "notes_on_the_results": {"notes": ["In the calculated order, spins are parallel out to 4.00 Å, and opposed in all of the Gd–Gd pairs at 4.14 Å and in all at 5.57 Å. The real crystal's pattern can be another.", "It isn't an altermagnet, since an inversion takes one spin's atoms to the other's, which makes the two spins' bands the same at every k-point. None of the orders that were searched is one."]}}